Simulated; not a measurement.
{"formula": "FePdGa2", "space_group": "P4/mmm", "property": "relaxed structure and formation energy", "method": {"name": "r²SCAN", "program": "dft", "known_error": "On magnetic metals in our tests, it missed measured formation enthalpies by 0.08 eV per atom and volumes by 2% on average. Its competing phases and elements may have used any of our builds. Put on one zero, their energies agreed within 0.13 meV per atom in nine of ten, but about one magnetic run in fifty ended in another state."}, "notes": ["A learned potential took the relaxation's first steps, and DFT finished it. No distortion of lower symmetry was looked for, except any that an order of spins or orbitals brings, so the crystal may be unstable against one.", "The hull is built from a list of measured and predicted phases of these elements, in the same method. Most of those were relaxed by a learned potential and then loosely by DFT, which in a few left the potential's cell as it was.", "In our tests the cohesive energies of 22 transition metals missed by 0.4 eV per atom on average, and a compound carries its elements' errors in proportion.", "The states at the Fermi level are averaged over about 0.1 eV.", "Our list of phases has no other structure of this formula, so none was compared.", "r²SCAN puts the magnetic metals Cr, Fe and Co too low in energy beside many of their compounds, so one that has been made can seem unstable, most of all where that element is among its competing phases. In our tests, the formation energies of CoSb, Co₂P, Zr₂Co, HfCo₂, FeGe, FeSi and Cr₃Si lay about 0.1 to 0.2 eV per atom above measured ones, but those of Pt's alloys with Cr or Fe (CrPt₃, FePt, FePt₃ and Fe₃Pt) lay about as far below.", "r²SCAN can give a metal moments that are too large, or that the real one lacks, and can choose the wrong order."], "values": {"formation_energy_eV_per_atom": -0.288, "energy_above_hull_meV_per_atom": 98, "cohesive_energy_eV_per_atom": 3.9, "band_gap_eV": 0.0, "states_at_fermi_level_per_eV_per_atom": 0.31, "unenhanced_sommerfeld_coefficient_mJ_per_K2_per_mol_of_atoms": 0.74, "density_g_per_cm3": 9.33, "volume_Å3_per_atom": 13.43, "magnetic_order": "antiferromagnetic", "kind_of_order_is_decided_in_this_method": true, "net_moment_μB_per_formula_unit": 0.0, "dimensions_of_bonding": 3, "is_polar": false, "nearest_neighbours_Å": {"Fe–Ga": 2.52, "Pd–Ga": 2.68}, "neighbours": {"Fe": "8 Ga at 2.52 Å, 4 Fe at 2.96 Å and 2 Pd at 3.06 Å", "Pd": "8 Ga at 2.68 Å, 4 Pd at 2.96 Å and 2 Fe at 3.06 Å", "Ga": "4 Fe at 2.52 Å, 4 Pd at 2.68 Å and 5 Ga (1 at 2.78 and 4 at 2.96 Å)"}, "lowest_mixture_of_other_formulas": [{"formula": "PdGa", "space_group": "P2_13", "share_of_atoms": 0.5, "formation_energy_eV_per_atom": -0.656, "structure_is_from": "the Materials Project"}, {"formula": "Fe3Ga4", "space_group": "C2/m", "share_of_atoms": 0.389, "formation_energy_eV_per_atom": -0.113, "structure_is_from": "the Materials Project"}, {"formula": "Fe3Ga", "space_group": "Pm-3m", "share_of_atoms": 0.111, "formation_energy_eV_per_atom": -0.126, "structure_is_from": "the Materials Project"}], "energy_above_that_mixture_meV_per_atom": 98}, "structure": {"cell": {"a": 2.963, "c": 6.117}, "sites": [["Fe", "1a", 0, 0, 0], ["Pd", "1b", 0, 0, 0.5], ["Ga", "2h", 0.5, 0.5, 0.2276]], "relaxed_in": "r²SCAN", "before_relaxation": {"source": "a calculated one from the Alexandria database", "space_group": "P4/mmm", "cell": {"a": 2.979, "c": 6.034}, "sites": [["Fe", "1a", 0, 0, 0], ["Pd", "1b", 0, 0, 0.5], ["Ga", "2h", 0.5, 0.5, 0.2243]]}}, "notes_on_the_results": {"notes": ["The formation energy is relative to ferromagnetic bcc Fe, fcc Pd (ferromagnetic in r²SCAN, unlike the real metal; the moments lower that metal by about 10 meV per Pd atom) and α-Ga."]}, "run_times": {"relaxation_and_ground_state": ["The learned potential PET-OMat, first guess at the structure, which DFT may not use (4 atoms): 10 s on 4 vCPUs (AMD EPYC).", "r²SCAN single point, 13 runs: from 4 s (4 atoms, 576 k-points, light settings) to 18 s (8 atoms, 810 k-points, spin-polarised) on 4 vCPUs (AMD EPYC), summing to 2.1 min.", "r²SCAN single point, 5 runs (spin-polarised): from 11 s (16 atoms, 144 k-points, light settings) to 57 s (16 atoms, 1,024 k-points) on 16 vCPUs, summing to 2.0 min.", "r²SCAN relaxation, 4 runs (4 atoms): from 9 s (810 k-points, 4 steps) to 20 s (726 k-points, spin-polarised, 13 steps) on 4 vCPUs (AMD EPYC), summing to 54 s.", "r²SCAN relaxation, 8 runs (spin-polarised): from 9 s (8 atoms, 360 k-points, 5 steps) to 63 s (16 atoms, 180 k-points, 11 steps) on 16 vCPUs (AMD EPYC), summing to 3.0 min.", "r²SCAN single point, 2 runs (8 atoms, 256 k-points, spin-polarised, light settings): 17 to 33 s each on 4 vCPUs (AMD EPYC).", "r²SCAN single point with band energies (8 atoms, 810 k-points, bands at 207 k-points, spin-polarised): 13 s on 16 vCPUs (AMD EPYC).", "Together these used 99 vCPU-minutes."]}}